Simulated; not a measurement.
{"title": "Selective deposition: the packing of a layer of aniline on bare cubic TaN(100), distorted", "series": [{"series": "Selective deposition: a layer of aniline on each surface", "what_changes": "the surface"}, {"series": "Selective deposition: a layer of each inhibitor on bare cubic TaN(100), distorted", "what_changes": "the inhibitor"}], "layer": "a layer of C₆H₆N from aniline, held by C–Ta and N–Ta bonds", "equation": "aniline → C₆H₆N* + ½ H₂", "notation": "A star marks what is bound to the surface.", "method": {"slab": "The slab was cut from the bulk crystal, with 3 atomic layers. The lowest is held at the bulk's places. The best arrangements from annealing with the learned potential PET-MAD-S were at most 0.01 eV lower in DFT. For this record DFT relaxed all but the 32 held atoms of the slab's 96 (Ta₄₈N₄₈), in a periodic cell of 12.41 by 12.41 Å at 90° (1.54 nm²) that is 25 Å high.", "dft": "Plane-wave PAW DFT, with a cutoff of 510 eV (around which the plane waves fade out), a 3×3 mesh of k-points centred on Γ, Gaussian smearing of 0.2 eV and a dipole correction. Each gas is one molecule in a box, at the same cutoff. Structures were converged on r²SCAN+rVV10's own forces, nearly always to 0.04 eV/Å, and to 0.1 unless a doubt says otherwise, by our optimiser, in which a learned potential only chooses the next point. Each energy is then a single point with a search for lower electronic states, magnetic ones included. The values in optB88-vdW, rev-vdW-DF2 and RPBE are such single points on r²SCAN+rVV10's structures, and not those methods' own minima or saddles. RPBE has no dispersion term, so can put a state that dispersion binds, as it does a large adsorbed molecule, far too high.", "form": "Its form is the product of a first reaction on the clean face: scission of one of its C–H bonds on the face's metal atoms. Our rule on r²SCAN+rVV10's rates picked it as the likeliest to last, of the forms that were calculated. The hydrogen that it leaves on the face is taken to go as H₂, with no barrier calculated. The fragment may well go on to lose more, which this layer leaves out.", "search": "Molecules were added one at a time, from 693 starts in all, which the potential PET-MAD (PET-MAD-S 1.6, learned from r²SCAN without spin), with D3(BJ) added, relaxed and ranked. The molecules could change their sites, and evenly spaced starts were tried too. That potential would flatten this face, so its forces on the face's atoms were shifted to vanish at DFT's structure. The best were also annealed from 450 K with a second learned potential. At each listed coverage DFT took a few steps from the best few of each search, and relaxed the lowest. A lower packing may exist."}, "known_errors": ["This method's transition states missed our check against measurements: r²SCAN+rVV10 put 18 of 19, mostly of small molecules on silicon and metals, lower against the gas than experiments do, and was off by 0.38 eV on average (76% of their mean size, or 3.7 decades in a rate at 250 °C), and rev-vdW-DF2 by 0.30 eV (59%). A second check judged r²SCAN+rVV10's mean errors by pass marks that we fixed beforehand. Its measurements are mostly of small molecules, and its desorptions mostly of weakly bound ones, near 200 K. The 55 free-energy barriers to desorption from metals were 22% off, mostly too high, which passes, but is no better than guessing one value for all (rev-vdW-DF2 was 30% off, mostly too low, and misses). Without Au and Ag r²SCAN+rVV10's error is 32%, which would miss. The 31 on bare oxides and graphite were 18% off, which passes (rev-vdW-DF2 was 29% off, and misses). The 20 prefactors of desorption were 1.5 decades off, mostly too high, which only just passes, but is no better than guessing one value for all. The 16 free-energy barriers to a first reaction on metals were 26% off, mostly too low, which misses (rev-vdW-DF2 was 26% off, mostly too low, and misses). The 14 free-energy barriers to a layer's decomposition on metals were 51% off, mostly too high, which misses, and is no better than guessing one value for all (rev-vdW-DF2 was 50% off, and misses). The worst was four times too high, in a perfect layer that left its fragments no free site, and 3 more layers gave no value. The 10 chances that a precursor reacts at a collision were 4.2 decades off, too high in 8, which misses, and is no better than guessing one value for all (rev-vdW-DF2 was 4.0 decades off, too high in 8, and misses). About half of those references are our estimates from the dose that saturates a face, whereas the calculation is for its best site. The 12 chances that H₂ or CH₄ reacts at a collision with a metal were 1.6 decades off, too high in 12, which passes (rev-vdW-DF2 was 1.0 decades off, too high in 10, and passes). The 43 full layers' densities were 27% off, which misses. On metals the outcome was right for 42 of 43 molecules that react on heating, and 18 of 27 that leave whole, which misses. Another 5 of its slowest cases hadn't ended. No rate was checked for a precursor of Mo, Ru or Hf, on a native oxide, or for any precursor on a layer.", "Of 30 random early layers that were searched again, twice as hard and from another seed, 28 (nine on conductors) were compared in r²SCAN+rVV10, as the other two had since been given another form. The full layer's count changed in 10 (36%), by one molecule in seven and by two in three, so its density is rough. At the same coverage the mean energy of adding moved by 0.05 eV on average (4% of its mean size), either way. The first molecule's moved by over 0.1 eV in five, and by 0.69 eV (32%) at most.", "Real cubic TaN has vacancies. This perfect, thin slab distorts, which lifts one top N in four and lowers the energy by about 0.17 eV for each top Ta. That pattern is this cell's, not a measured one, and an adsorbate can change it.", "Every molecule takes one form, that of the first on the clean face, and counts only if it lies about as close to the face as that. Later reactions, such as further bonds to the face or cross-links, are left out, as are the barriers to adding each molecule. The cell holds a whole number of molecules, so the density comes in steps of 0.65 per nm². A real layer has disorder and gaps that so small a cell can't show.", "Energies are electronic ones, extrapolated to no smearing, with no zero-point, thermal or entropy terms and no spin–orbit coupling. They hold for this slab and coverage, and the slab's size wasn't varied for this case.", "These are calculated steps on ideal slabs, and no forecast of whether or where a film grows, even where the methods agree. A rule that we built on such steps called 22 of 50 published cases of selective deposition rightly (44%), where always saying “no selectivity” gets 25.", "The TaN(100) slab isn't in its lowest form. The values here count from the slab as it was prepared, unless they say otherwise. We didn't test whether a state has taken a lower form.", "Our TaN(100) has only three planes, which may be too few. "], "doubts": ["Some of these results are doubtful; see the notes after them."], "coverages": {"about": "An energy of adding is the equation's, for each molecule that was added since the row before, and is negative where that is favourable. Heights are those of each molecule's top atom above the clean face's four highest heavy atoms. The hidden share and the widest opening (a circle's diameter) are of the molecules' van der Waals spheres, seen from straight above. The spacing is the mean distance to the nearest molecule's foot. Charges are Bader's, for each molecule's largest fragment. All but the energies are r²SCAN+rVV10's.", "in_order": [{"molecules": 0, "per_nm2": 0.0, "dipole_e_Å": 0.33, "cell's_moment_muB": 0.1, "work_function_eV": 3.34}, {"molecules": 1, "per_nm2": 0.6, "energy_of_adding_eV": {"r²SCAN+rVV10": -1.86, "rev-vdW-DF2": -1.61, "optB88-vdW": -1.74, "RPBE": -0.54}, "bonds_to_the_face": {"N–Ta": {"for_each_molecule": 1.0, "mean_Å": 2.26}, "C–Ta": {"for_each_molecule": 1.0, "mean_Å": 2.21}}, "heights_Å": [5.5], "spacing_Å": 12.4, "hidden_share": 0.17, "widest_opening_Å": 10.7, "charge_e": -0.55, "dipole_e_Å": 0.54, "cell's_moment_muB": 1.0, "work_function_eV": 3.11}, {"molecules": 2, "per_nm2": 1.3, "bonds_to_the_face": {"N–Ta": {"for_each_molecule": 1.0, "mean_Å": 2.26}, "C–Ta": {"for_each_molecule": 1.0, "mean_Å": 2.23}}, "heights_Å": [5.5, 5.6], "spacing_Å": 3.2, "hidden_share": 0.32, "widest_opening_Å": 7.9, "charge_e": -0.55, "dipole_e_Å": 0.67, "cell's_moment_muB": 0.0, "work_function_eV": 2.87}, {"molecules": 3, "per_nm2": 1.9, "bonds_to_the_face": {"N–Ta": {"for_each_molecule": 1.0, "mean_Å": 2.26}, "C–Ta": {"for_each_molecule": 1.0, "mean_Å": 2.23}}, "heights_Å": [5.4, 5.6, 5.6], "spacing_Å": 3.6, "hidden_share": 0.48, "widest_opening_Å": 5.3, "charge_e": -0.55, "dipole_e_Å": 0.77, "cell's_moment_muB": 1.0, "work_function_eV": 2.71}, {"molecules": 4, "per_nm2": 2.6, "bonds_to_the_face": {"N–Ta": {"for_each_molecule": 1.0, "mean_Å": 2.25}, "C–Ta": {"for_each_molecule": 1.0, "mean_Å": 2.23}}, "heights_Å": [5.6, 5.6, 5.6, 5.6], "spacing_Å": 3.2, "hidden_share": 0.6, "widest_opening_Å": 4.3, "charge_e": -0.55, "dipole_e_Å": 0.85, "cell's_moment_muB": 0.2, "work_function_eV": 2.53}, {"molecules": 5, "per_nm2": 3.2, "bonds_to_the_face": {"N–Ta": {"for_each_molecule": 1.0, "mean_Å": 2.26}, "C–Ta": {"for_each_molecule": 1.0, "mean_Å": 2.24}}, "heights_Å": [5.3, 5.5, 5.5, 5.5, 5.6], "spacing_Å": 4.6, "hidden_share": 0.79, "widest_opening_Å": 2.9, "charge_e": -0.57, "dipole_e_Å": 0.81, "cell's_moment_muB": 0.5, "work_function_eV": 2.61}, {"molecules": 6, "per_nm2": 3.9, "is": "the full layer", "bonds_to_the_face": {"N–Ta": {"for_each_molecule": 1.0, "mean_Å": 2.26}, "C–Ta": {"for_each_molecule": 1.0, "mean_Å": 2.25}}, "heights_Å": [5.4, 5.5, 5.5, 5.5, 5.6, 5.6], "spacing_Å": 4.4, "hidden_share": 0.91, "widest_opening_Å": 1.7, "charge_e": -0.57, "dipole_e_Å": 0.83, "cell's_moment_muB": 0.4, "work_function_eV": 2.52}, {"molecules": 7, "per_nm2": 4.5, "is": "one more than the full layer", "bonds_to_the_face": {"N–Ta": {"for_each_molecule": 1.0, "mean_Å": 2.27}, "C–Ta": {"for_each_molecule": 1.0, "mean_Å": 2.27}}, "hydrogen_bonds": {"its N–H to the face's N": {"for_each_molecule": 0.3, "mean_Å": 2.24}}, "heights_Å": [4.8, 5.5, 5.6, 5.6, 5.6, 5.6, 5.7], "spacing_Å": 3.5, "hidden_share": 0.98, "widest_opening_Å": 0.7, "charge_e": -0.57, "dipole_e_Å": 0.78, "cell's_moment_muB": 1.3, "work_function_eV": 2.45}]}, "full_layer": {"criterion": "By our own criterion the layer is full once further molecules would each gain over 1.3 eV less than the first, on average. That is, roughly and within bounds of our own, how much more weakly a molecule could bind and still be taken up and stay at 200 °C.", "molecules": 6, "per_nm2": 3.9, "count_by_each_method_among_the_listed_coverages": {"r²SCAN+rVV10": 6, "rev-vdW-DF2": 6, "optB88-vdW": 6, "RPBE": 6}}, "values": [{"quantity": "the energy of adding the first molecule", "eV": {"r²SCAN+rVV10": -1.86, "rev-vdW-DF2": -1.61, "optB88-vdW": -1.74, "RPBE": -0.54}, "agreement": "The slab's 3 methods with dispersion agree on the sign, and span 0.25 eV, or 13% of r²SCAN+rVV10's value. RPBE, without dispersion, has the same sign as r²SCAN+rVV10."}, {"quantity": "the mean energy of adding a molecule, up to the full layer", "eV": {"r²SCAN+rVV10": -1.98, "rev-vdW-DF2": -1.71, "optB88-vdW": -1.88, "RPBE": -0.18}, "agreement": "The slab's 3 methods with dispersion agree on the sign, and span 0.27 eV, or 14% of r²SCAN+rVV10's value. RPBE, without dispersion, has the same sign as r²SCAN+rVV10."}], "notes": ["optB88-vdW's values are less sure, since the program warned of the cell with 6 molecules (unconfirmed state).", "In optB88-vdW the atoms' moments differ much from r²SCAN+rVV10's in the clean slab, the cell with 1 molecule, the cell with 2 molecules, the cell with 3 molecules, the cell with 4 molecules, the cell with 5 molecules, the cell with 6 molecules, the cell with 7 molecules and the layer with a hole.", "rev-vdW-DF2's values are less sure, since the program warned of the cell with 6 molecules (unconfirmed state).", "In rev-vdW-DF2 the atoms' moments differ much from r²SCAN+rVV10's in the clean slab, the cell with 1 molecule, the cell with 2 molecules, the cell with 3 molecules, the cell with 4 molecules, the cell with 5 molecules, the cell with 6 molecules, the cell with 7 molecules and the layer with a hole.", "RPBE's values are less sure, since the program warned of the cell with 6 molecules (changed order, unconfirmed state).", "In RPBE the atoms' moments differ much from r²SCAN+rVV10's in the clean slab, the cell with 1 molecule, the cell with 2 molecules, the cell with 3 molecules and the cell with 4 molecules."], "structure": {"about": "The full layer as r²SCAN+rVV10 relaxed it, in Å, without the hydrogens on carbon. The vacuum lies along +z.", "cell_in_the_plane": [[12.41, 0.0], [0.0, 12.41]], "molecules": ["N 7.72 13.66 12.52; C 7.54 12.38 13.23; C 7.26 12.47 14.59; C 7.15 11.33 15.36; C 7.32 10.09 14.76; C 7.56 10.02 13.40; C 7.68 11.15 12.57; H 7.03 14.32 12.86; H 8.63 14.02 12.82", "N 4.55 -1.69 12.50; C 4.33 -2.92 13.25; C 4.01 -2.77 14.60; C 3.87 -3.88 15.42; C 4.07 -5.14 14.87; C 4.35 -5.26 13.51; C 4.47 -4.18 12.63; H 3.84 -1.01 12.79; H 5.45 -1.30 12.80", "N 11.04 4.37 12.50; C 10.80 3.13 13.23; C 10.55 3.25 14.60; C 10.36 2.12 15.38; C 10.46 0.87 14.79; C 10.71 0.77 13.42; C 10.86 1.89 12.57; H 10.64 5.17 13.00; H 12.05 4.56 12.51", "N 1.68 1.45 12.49; C 1.50 0.20 13.25; C 1.41 0.34 14.63; C 1.00 -0.72 15.42; C 0.61 -1.90 14.79; C 0.76 -2.02 13.42; C 1.29 -1.01 12.58; H 0.92 2.07 12.78; H 2.54 1.91 12.77", "N 13.73 7.46 12.50; C 12.45 7.30 13.21; C 12.55 6.93 14.55; C 11.42 6.83 15.34; C 10.18 7.10 14.78; C 10.10 7.45 13.44; C 11.21 7.56 12.58; H 14.24 8.24 12.94; H 14.32 6.65 12.70", "N 7.46 4.79 12.51; C 6.30 4.23 13.20; C 6.51 3.81 14.51; C 5.45 3.33 15.28; C 4.18 3.33 14.72; C 4.00 3.75 13.40; C 5.05 4.19 12.56; H 7.42 5.81 12.62; H 8.31 4.49 12.99"], "atoms_of_the_face_that_they_are_bonded_to": "Ta 4.70 4.61 10.36; Ta 4.56 7.86 10.42; Ta 4.59 10.80 10.27; Ta 7.72 4.66 10.25; Ta 7.82 10.89 10.36; Ta 7.83 1.44 10.27; Ta 10.76 4.59 10.26; Ta 10.88 7.76 10.36; Ta 10.85 1.61 10.35; Ta 1.52 7.72 10.27; Ta 1.57 11.00 10.39; Ta 1.64 1.52 10.25"}, "notes_on_the_results": {"doubts": ["The program warned of the clean slab (uncompensated moments).", "The single point of the cell with 5 molecules lies 0.10 eV below its relaxation's last energy, so the two are in unlike electronic states.", "The program warned of the cell with 6 molecules (unconfirmed state)."]}, "run_times": ["search for a layer's packing with the learned potential PET-MAD and D3(BJ), 9 runs (109 to 213 atoms): 246 to 834 s each on 32 vCPUs (Intel Xeon).", "r²SCAN+rVV10 relaxation, with the learned potential PET-MAD choosing the steps, 4 runs (96 to 174 atoms): 139 to 4,964 s each on 16 vCPUs (AMD EPYC, Intel Xeon).", "r²SCAN+rVV10 single point, with a search for lower electronic states, 12 runs (96 to 200 atoms): 3,107 to 10,764 s each on 32 vCPUs (AMD EPYC, Intel Xeon).", "anneals by molecular dynamics, and relaxations with a learned potential, and not DFT, 8 runs (109 to 200 atoms): 118 to 175 s each on one shared H100.", "r²SCAN+rVV10 start of a relaxation, with the learned potential PET-MAD choosing the steps, 35 runs (109 to 187 atoms): 699 to 3,637 s each on 16 vCPUs (AMD EPYC, Intel Xeon).", "r²SCAN+rVV10 relaxation, with the learned potential PET-MAD choosing the steps (174 atoms): 2,498 s on 32 vCPUs (Intel Xeon).", "r²SCAN+rVV10 start of a relaxation, with the learned potential PET-MAD choosing the steps, 5 runs (200 atoms): 634 to 1,669 s each on 32 vCPUs (AMD EPYC, Intel Xeon).", "r²SCAN+rVV10 relaxation of a molecule in the DFT code, with the learned potential PET-MAD choosing the steps, 2 runs (2 to 14 atoms): 13 to 44 s each on 8 vCPUs (AMD EPYC).", "r²SCAN+rVV10 single point of a molecule in the DFT code, with a search for lower electronic states, 2 runs (2 to 14 atoms): 14 to 64 s each on 8 vCPUs (AMD EPYC).", "search for a layer's weakest molecule with the learned potential PET-MAD and D3(BJ) (174 atoms): 132 s on 16 vCPUs (Intel Xeon).", "rev-vdW-DF2 single point, with a search for lower electronic states, 8 runs (96 to 187 atoms): 365 to 1,900 s each on 32 vCPUs (AMD EPYC, Intel Xeon).", "optB88-vdW single point, with a search for lower electronic states, 8 runs (96 to 187 atoms): 366 to 2,187 s each on 32 vCPUs (AMD EPYC, Intel Xeon).", "RPBE single point, with a search for lower electronic states, 8 runs (96 to 187 atoms): 368 to 2,773 s each on 32 vCPUs (AMD EPYC).", "rev-vdW-DF2 single point of a molecule in the DFT code, with a search for lower electronic states, 2 runs (2 to 14 atoms): 14 to 30 s each on 8 vCPUs (AMD EPYC).", "optB88-vdW single point of a molecule in the DFT code, with a search for lower electronic states, 2 runs (2 to 14 atoms): 14 to 28 s each on 8 vCPUs (AMD EPYC).", "RPBE single point of a molecule in the DFT code, with a search for lower electronic states, 2 runs (2 to 14 atoms): 7 to 15 s each on 8 vCPUs (AMD EPYC)."]}